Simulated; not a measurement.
{"material": "amorphous Hf₇₀Sr₃₀ oxide", "nominal_atomic_percent": {"Hf": 25.93, "O": 62.96, "Sr": 11.11}, "how_its_cells_were_made": "The learned potential PET-MAD-S 1.6 cooled 6 melts of about 100 atoms (starting temperature 4400 to 4500 K) at 96 to 99 K/ps, with its pressure corrected to DFT's, to 45% of their starting temperature, and then to 300 K in a few ps. VASP, in r²SCAN+rVV10 without spin, then relaxed each glass's atoms and volume at 0 K. Springs kept the hot anions from pairing. So fast a quench leaves more disorder than a real glass has, and the composition may really crystallise or unmix.", "cell": "Number 2 of 6. One cell's values scatter about the glass's.", "atoms_in_the_cell": {"Hf": 26, "O": 63, "Sr": 11}, "structure": {"method": "A learned potential's quench, last relaxed in r²SCAN+rVV10 by our DFT code.", "cubic_cell_side_angstrom": 11.227, "positions_angstrom": {"Hf": [[9.74, 8.09, 2.42], [3.92, 1.83, 10.92], [7.03, 1.1, 10.39], [3.78, 1.3, 7.72], [9.28, 3.12, 9.11], [4.88, 6.47, 5.91], [0.32, 0.77, 6.69], [5.6, 4.09, 3.52], [1.87, 10.9, 9.7], [1.26, 6.54, 5.09], [2.58, 7.48, 11.0], [7.91, 6.09, 9.19], [3.67, 7.28, 2.79], [10.38, 5.57, 11.16], [4.71, 10.52, 1.55], [5.22, 4.57, 0.47], [7.12, 9.34, 4.46], [8.24, 0.69, 7.16], [6.18, 1.11, 4.63], [4.98, 6.97, 9.09], [3.17, 1.83, 2.75], [11.15, 2.07, 0.37], [6.46, 3.7, 7.22], [11.16, 3.8, 4.06], [9.8, 0.59, 3.82], [10.62, 9.12, 5.4]], "O": [[1.52, 8.9, 10.05], [4.76, 0.62, 6.18], [9.95, 1.8, 7.72], [6.38, 10.73, 0.3], [2.51, 1.64, 9.43], [2.0, 2.08, 0.94], [7.0, 10.63, 6.16], [7.87, 8.61, 2.71], [10.3, 1.44, 2.11], [9.39, 6.41, 1.41], [6.19, 5.8, 10.4], [10.76, 1.93, 4.98], [0.2, 7.67, 6.53], [5.75, 7.96, 4.93], [9.34, 4.4, 3.83], [1.34, 5.36, 3.52], [9.65, 6.89, 9.68], [7.94, 0.15, 3.9], [8.69, 8.43, 5.4], [0.24, 4.79, 5.76], [4.47, 2.37, 4.28], [4.72, 1.28, 1.5], [4.17, 3.68, 2.08], [7.24, 2.15, 6.1], [4.29, 5.7, 4.02], [8.43, 4.66, 7.78], [6.09, 2.77, 11.18], [2.89, 5.96, 6.36], [6.88, 2.59, 3.39], [10.86, 3.97, 1.28], [10.51, 9.99, 3.48], [1.08, 6.05, 10.97], [2.19, 8.08, 1.67], [3.28, 10.9, 0.05], [9.0, 1.89, 10.77], [4.96, 8.57, 2.15], [3.09, 6.41, 9.26], [2.71, 7.89, 4.49], [10.31, 9.0, 0.86], [4.56, 7.95, 7.37], [10.91, 7.51, 4.04], [1.03, 10.41, 5.65], [7.39, 2.37, 8.63], [3.64, 3.81, 10.64], [4.46, 8.32, 10.46], [6.46, 5.07, 2.0], [6.0, 5.72, 7.71], [5.14, 1.0, 9.4], [3.19, 10.56, 8.1], [3.86, 6.17, 1.01], [0.31, 0.24, 10.9], [7.9, 11.04, 8.94], [9.73, 10.97, 6.04], [7.0, 7.9, 9.17], [6.19, 4.74, 5.44], [3.0, 11.07, 2.88], [1.68, 2.75, 3.6], [2.0, 1.89, 6.85], [5.54, 10.66, 3.63], [11.11, 3.49, 9.93], [4.55, 3.23, 7.49], [8.65, 4.62, 10.47], [0.38, 10.77, 8.29]], "Sr": [[2.05, 4.25, 8.89], [2.86, 3.7, 5.51], [2.15, 8.3, 7.73], [9.05, 5.91, 5.6], [6.72, 7.96, 0.64], [10.01, 9.48, 9.8], [5.74, 9.92, 8.32], [8.39, 3.58, 1.75], [1.04, 10.23, 1.67], [2.01, 4.53, 1.43], [3.46, 10.12, 5.07]]}}, "density": {"method": "The volume that VASP's r²SCAN+rVV10 gave after the learned potential's quench.", "known_error": "It was 4% from the measured density (root mean square) in 45 oxide glasses and dense films.", "g_per_cm3": 7.76}, "thermal_conductivity": {"method": "Calculated by the harmonic theory of Allen and Feldman, in r²SCAN+rVV10 without spin, by our plane-wave PAW DFT code. That relaxed the cell's atoms again at its volume, to 0.003 eV/Å, and found its force constants by perturbation theory, at 500 eV and Γ. They were interpolated to 4×4×4 wavevectors, with the long-ranged forces of the Born charges. A mode's diffusivity sums its couplings to the others by the heat flux, and we gave that sum's delta function a Gaussian's standard deviation of 0.99 meV, which is four spacings of the lower half of the modes. The modes have Bose–Einstein statistics, and the structure is frozen at every temperature. Anharmonicity, the long free paths of sound waves, any electrons' heat and a film's interfaces are left out.", "known_error": "It usually reads low, and it failed its check on films. For about 55 bulk oxide glasses at room temperature, it gave a median 0.8 of the measured value, and 0.65 to 1.1 for eight in ten. About a quarter of those were measured as diffusivities, which we multiplied by our own heat capacities. For 19 oxide and nitride films the median was 0.8 too, but that range was 0.5 to 1.6, and it predicted the changes between one laboratory's films no better than assuming none. In–Zn and In–Ga–Zn oxides read 0.45 to 0.75, and no oxide of Hf or Zr could be checked. Other temperatures are nearly unchecked, and the cold values can be much lower still, as Si₃N₄'s was at 100 K.", "cautions": ["Some of these results are doubtful; see the notes after them."], "at_300_k_w_per_m_k": 0.698, "along_x_y_and_z_at_300_k_w_per_m_k": [0.71, 0.697, 0.688], "by_temperature_w_per_m_k": {"100 K": 0.379, "150 K": 0.503, "200 K": 0.592, "250 K": 0.655, "300 K": 0.698, "400 K": 0.752, "500 K": 0.782, "600 K": 0.799}, "notes_on_the_results": {"cautions": ["In this cell, some interpolated modes away from Γ are imaginary, and are left out."]}}, "dielectric_response": {"method": "Perturbation theory in r²SCAN+rVV10 by our DFT code, on a shifted 2×2×2 mesh, with the ions' part from the harmonic modes at Γ. One soft mode can dominate that part in a cell.", "known_error": "These weren't themselves checked against measurements. In 356 oxide cells both constants were a median 2% above those of a method in VASP, whose static constant erred by about 25% against measured oxides. That one was 1.6 to 1.8 times too high for five of nine films with much La or Zr, and only 0.4 to 0.6 of the four highest measured constants, those of Nb₂O₅, SrTa₂O₆, LaLuO₃ and a bismuth borate.", "electronic_dielectric_constant": 3.86, "static_dielectric_constant": 20.2, "mean_born_charges_e": {"Hf": 4.75, "O": -2.41, "Sr": 2.57}}, "run_times": ["r²SCAN+rVV10 relaxation, perturbation theory with a field and Allen–Feldman sums in our DFT code (100 atoms): 1,057 s on 16 vCPUs (AMD EPYC)."]}